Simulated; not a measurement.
{"formula": "NiAl3", "space_group": "Pnma", "property": "core-level shift in X-ray photoemission", "of": {"line": "Al 2p", "reference": "aluminium, in space group 225"}, "method": {"name": "r²SCAN without spin–orbit coupling, with a core electron lifted to the Fermi level on one atom in a supercell of 32 atoms, and the valence electrons relaxed (ΔSCF). Our own script subtracts the reference crystal's result", "program": "VASP 6.6.1", "known_error": "In our tests on 43 lines of metals it missed the measured shifts by 0.3 eV on average, and Pd's and Pt's in intermetallics were about 0.6 too high."}, "notes": ["The sites of Al are numbered as the structure lists them, and a value without a site is the mean over its atoms.", "A positive shift is a higher binding energy than the reference's. The initial-state part is from the level's depth in the ground state, and the screening part is positive where the hole is screened less well than in the reference. Satellites, vibrations and surfaces are left out.", "The level's depth is from the crystal's own cell, and the screening part from two runs of the supercell with the same settings, with the hole and without. There the hole's atom is a species of its own, and the others may have softer PAW files.", "The reference was calculated at its measured structure."], "structure": {"cell": {"a": 6.587, "b": 7.305, "c": 4.761}, "sites": [["Ni", "4c", 0.1296, 0.25, 0.0558], ["Al", "4c", 0.4902, 0.25, 0.916], ["Al", "8d", 0.1707, 0.5568, 0.8657]], "relaxed_in": "r²SCAN", "starting_structure": "a calculated one from the Materials Project"}, "values": {"binding_energy_from_the_fermi_level_eV": 72.48, "binding_energy_shift_eV": -0.22, "initial_state_part_eV": -0.37, "screening_part_eV": 0.15, "binding_energy_from_the_fermi_level_by_site_eV": {"Al1": 72.59, "Al2": 72.43}, "binding_energy_shift_by_site_eV": {"Al1": -0.11, "Al2": -0.27}, "initial_state_part_by_site_eV": {"Al1": -0.21, "Al2": -0.44}, "screening_part_by_site_eV": {"Al1": 0.1, "Al2": 0.18}, "counted_from": "the Fermi level", "reference_counted_from": "the Fermi level"}, "ground_state": {"method": "r²SCAN", "program": "our DFT code", "energy_above_hull_meV_per_atom": 0, "magnetic_order": "none"}, "run_times": {"this_property": ["VASP, r²SCAN ground state with its core levels, 2 runs: 12 s (1 atom, 23×23×23 k-mesh) and 3.1 min (16 atoms, 400 k-points) on 16 vCPUs (AMD EPYC).", "VASP, r²SCAN ΔSCF core-level binding energy from a ground state and a core-hole run, 3 runs (4×4×4 k-mesh): from 77 s (27 atoms) to 8.1 min (32 atoms) on 16 vCPUs, summing to 13 min.", "Together these used 4.3 vCPU-hours.", "Its runs, timed or not, include those on its reference."]}}